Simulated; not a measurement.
{"formula": "Mg2PtAg", "space_group": "Fm-3m", "property": "electron–phonon coupling and superconductivity", "method": {"name": "Harmonic phonons and their coupling to the electrons by linear response in r²SCAN, without spin–orbit coupling, and then the isotropic Eliashberg equations, with an assumed μ* of 0.13, the conventional value (arXiv:cond-mat/9604124), which we take at the phonons' root mean square energy", "program": "dft", "known_error": "In our tests on 39 superconductors it gave 0.3 to 5.5 times the measured transition temperature, and typically 1.3 times, on 20 its λ was typically 1.5 times the value inferred from experiment, and a few metals that hardly superconduct, or don't, got transitions of up to 12 K."}, "notes": ["The mesh of phonons stands for a supercell 14 Å wide. The electrons' smearing of 0.4 eV, with which the phonons were calculated, can hide a weak charge-density wave. For the sums over the Fermi surface, the phonons and their coupling were interpolated onto a much denser mesh.", "Spin–orbit coupling is left out, which may matter with Pt.", "A transition temperature of zero means that none was found down to 0.1 K."], "caution": "Some of these results are doubtful; see the notes after them.", "structure": {"cell": {"a": 6.425}, "sites": [["Mg", "8c", 0.25, 0.25, 0.25], ["Pt", "4a", 0, 0, 0], ["Ag", "4b", 0.5, 0.5, 0.5]], "relaxed_in": "r²SCAN", "starting_structure": "a calculated one from the Open Quantum Materials Database"}, "values": {"electron_phonon_coupling_lambda": 0.25, "lambda_by_the_element_that_moves": {"Mg": 0.06, "Pt": 0.1, "Ag": 0.09}, "three_lowest_branches_share_of_lambda_percent": 52, "most_strongly_coupled_share_of_the_zone_that_gives_half_of_lambda_percent": 42, "superconducting_temperature_K": 0.0, "superconducting_temperature_at_other_mu_star_K": {"0.10": 0, "0.16": 0}, "superconducting_temperature_anisotropic_K": 0.0, "sommerfeld_coefficient_with_phonon_enhancement_mJ_per_K2_per_mol_of_formula_units": 3.5, "states_of_both_spins_at_fermi_level_per_eV_per_atom": 0.3, "plasma_energy_eV": 7.8, "root_mean_square_fermi_speed_1e6_m_per_s": 1.13, "coupling_weighted_logarithmic_mean_phonon_energy_meV": 11, "coupling_weighted_root_mean_square_phonon_energy_meV": 17, "lambda_times_mean_square_phonon_energy_meV2": 71, "phonon_energy_below_which_half_of_lambda_lies_meV": 9.7, "highest_phonon_energy_meV": 37}, "ground_state": {"method": "r²SCAN", "program": "dft", "energy_above_hull_meV_per_atom": 0, "magnetic_order": "none"}, "notes_on_the_results": {"notes": ["With an eighth of the points on the mesh for the Fermi surface, λ comes out 2% higher. The full mesh's density of states is within 3% of the converged one. The phonons' own mesh wasn't refined. The phonons were calculated directly at none of the wavevectors that would double the primitive cell, so an instability there could be missed.", "The remaining notes are on the crystal's structure and ground state.", "Learned potentials relaxed some other structures of this formula and put them higher, and DFT didn't calculate them, so one may still be lower."]}, "run_times": {"this_property": ["r²SCAN single point (4 atoms, 5×5×5 k-mesh): 5 s on 4 vCPUs (Intel Xeon).", "r²SCAN relaxation, 2 runs (4 atoms, 4 steps): 9 s (8×8×8 k-mesh) and 13 s (15×15×15 k-mesh) on 4 vCPUs (Intel Xeon).", "r²SCAN DFPT electron–phonon coupling with its ground state, Boltzmann resistivity and Eliashberg equations (4 atoms, 9×9×9 k-mesh, 3×3×3 q-mesh, 22×22×22 fine k- and q-mesh): 7.7 min on 16 vCPUs (Intel Xeon).", "Together these used 2.1 vCPU-hours."]}}